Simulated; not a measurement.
{"material": "amorphous SiO₂/largely crystalline HfO₂ with an oxide layer of 75% Ta and 25% Li", "family": "dipole layers between amorphous silica and largely crystalline hafnia", "design": {"dopant": "Li", "codopant": "Ta", "share": 75}, "added_cations_1e14_per_cm2": {"Li": 1.81, "Ta": 5.44}, "method": "Learned potentials made this structure. NEP89 quenched the two films, and PET-MAD relaxed them, and then, with every mass set to 25 u, melted the middle of the stack at 5000 K, held it at 3200 K for 4.5 ps, cooled it to 1400 K in 9 ps and then to 100 K, and relaxed it. r²SCAN at 500 eV (PAW, Γ point, dipole correction) then relaxed it for up to 12 steps, towards 0.12 eV/Å. Atoms tagged 0 stayed where the potentials put them, and those tagged 2 moved as one body. The undoped stacks' and crystalline oxides' values were calculated beforehand in the DFT code, with the same PAW files. A threshold shift is the vacuum step of a blank, which is the same stack with a layer of HfO₂, less this stack's.", "check_against_measurements": "This method missed its check: for six elements, differences between mean shifts were 0.32 V off, where 0.25 was allowed and predicting no change gives 0.44. That supports a large change's direction, and not its size. The other quantities are unchecked. No measured shift was compared for Li.", "limits": "There is no silicon channel, gate metal or fixed charge, and the layer was put at the interface by hand. The potentials have no explicit long-range electrostatics. PET-MAD's energies favour large dipoles more than r²SCAN's do, so it probably exaggerates differences between layers. The slab's free faces can set its gap. The melt's height is fixed by an assumed volume for each oxide, which the added thickness mostly repeats.", "note": "This is one small glass. Its step scatters from glass to glass by 0.6 to 1.2 V, depending on the layer, so only the mean of many is a prediction. A state's shares are as the DFT code divides it among the atoms, and another division would give other shares.", "zero_of_the_shifts": "The blank only adds HfO₂ to HfO₂, which should shift nothing, yet its vacuum step lies 0.26 ± 0.05 V from that of the stack with no layer, for an unknown cause. So the zero of these shifts is unsure by about that much, and those from the blank were mostly more negative than the measured ones.", "threshold_shift_of_all_cells_V": {"mean": -0.517, "standard_error": 0.08, "cells": 126, "mean_from_the_stack_with_no_layer": -0.257}, "r2SCAN": {"vacuum_step_hafnia_less_silica_eV": -2.41, "slab_gap_eV": 1.832, "highest_filled_state_shares": {"Si": 0.04, "O": 0.93, "Hf": 0.0, "Ta": 0.0, "Li": 0.03}, "lowest_empty_state_shares": {"Si": 0.01, "O": 0.33, "Hf": 0.1, "Ta": 0.56, "Li": 0.0}, "threshold_shift_V": 1.25, "largest_force_left_eV_per_angstrom": 0.078, "dopants": {"Li": {"effective_coordination_number": 2.35, "oxygen_bond_angstrom": 1.859, "share_of_its_oxygens_on_Si": 0.8, "share_of_its_oxygens_on_Hf": 0.2}, "Ta": {"effective_coordination_number": 4.94, "oxygen_bond_angstrom": 1.942, "share_of_its_oxygens_on_Si": 0.21, "share_of_its_oxygens_on_Hf": 0.68}}, "Si_O_Si_bridges": 44, "oxygens_on_one_Si": 9, "O_O_bonds": 0}, "structure_from_the_learned_potentials": {"cell_angstrom": [10.5, 10.5, 29.0], "elements": "Si Si O O Si O Si O Si Si O O O O O O Si O O Si O O Si O O O O O Si O O O O Si O O Si Si O O Si O Si Si O O Si Si O O O O O O Si O O O O O O O Si O O Si O Si Si O O Si O O O O O O Hf O Hf O O O Hf O O O O O O O Hf O O Hf O O O Hf O Hf Hf Hf Hf O Hf O Hf Hf O Hf O O O O O Hf O O Hf Hf O O Hf Hf O O O O O O O O O Hf Hf O O O Hf O Hf Hf O Ta O O O O O O O Ta Li Ta Li O O O O O Ta O O Ta Ta O", "tags": "010100001110000111011110010011111110011000011100010101100011100111101110222111122111211111221222111121221221211221212112212121111211122211211112111111111111111111111111", "positions_angstrom": [[4.026, 0.804, 6.031], [7.473, 1.228, 12.311], [7.85, 9.579, 5.185], [7.652, 6.923, 9.62], [6.425, 9.243, 5.942], [7.815, 1.216, 8.399], [9.622, 6.257, 5.86], [5.628, 2.714, 8.678], [1.924, 10.482, 14.017], [2.49, 2.87, 10.512], [0.523, 5.93, 11.611], [0.784, 2.546, 5.34], [5.471, 4.987, 5.391], [0.204, 5.222, 5.16], [9.85, 6.064, 7.479], [4.978, 7.499, 8.956], [6.636, 1.644, 9.434], [2.051, 10.027, 9.598], [6.724, 6.075, 7.452], [6.229, 6.546, 8.935], [10.148, 4.487, 9.524], [3.488, 4.024, 9.984], [10.441, 4.455, 11.118], [9.876, 7.841, 5.513], [8.093, 5.905, 5.35], [2.278, 1.592, 14.084], [2.8, 4.302, 5.279], [1.184, 4.244, 7.353], [8.204, 8.093, 10.588], [5.683, 0.368, 9.78], [1.398, 6.369, 9.15], [2.171, 1.981, 9.212], [8.676, 0.296, 13.039], [4.776, 4.072, 8.968], [5.776, 5.113, 9.638], [3.598, 0.368, 7.564], [8.024, 10.09, 8.308], [0.76, 7.122, 10.516], [4.098, 9.503, 11.295], [4.524, 2.376, 5.875], [1.084, 0.961, 5.643], [5.212, 10.276, 5.558], [9.383, 9.387, 5.755], [9.373, 0.338, 14.538], [9.18, 4.362, 12.077], [3.278, 2.167, 11.75], [1.238, 4.073, 5.741], [2.177, 0.593, 8.353], [4.113, 4.438, 7.532], [6.167, 0.276, 12.351], [6.049, 7.687, 5.544], [2.101, 7.907, 10.98], [2.629, 0.649, 5.162], [8.272, 9.586, 9.806], [5.64, 9.875, 11.062], [6.734, 9.429, 7.545], [9.28, 9.691, 7.36], [1.032, 0.646, 7.231], [7.476, 1.929, 10.83], [1.133, 3.365, 11.258], [9.938, 7.925, 10.256], [10.432, 10.447, 5.062], [4.257, 4.004, 5.974], [6.573, 8.588, 11.187], [7.414, 2.47, 13.304], [2.527, 9.473, 11.064], [1.896, 10.065, 12.445], [0.467, 5.274, 8.373], [3.318, 2.61, 13.313], [8.438, 7.524, 12.175], [0.398, 10.221, 14.572], [6.55, 6.152, 5.858], [5.367, 9.914, 23.126], [7.833, 8.495, 21.784], [2.817, 10.038, 23.24], [1.979, 3.568, 16.015], [10.223, 4.808, 14.597], [0.011, 1.233, 21.209], [2.46, 3.161, 18.01], [10.34, 10.065, 23.283], [9.669, 1.491, 22.93], [7.983, 8.413, 17.849], [0.012, 8.538, 21.216], [4.987, 4.591, 15.385], [9.436, 4.828, 22.797], [1.119, 10.168, 19.412], [3.543, 5.059, 17.424], [1.34, 2.678, 19.61], [5.304, 5.05, 21.122], [1.005, 7.031, 19.554], [2.928, 6.695, 23.167], [7.857, 4.643, 21.613], [4.887, 1.268, 19.198], [0.432, 3.154, 23.076], [8.302, 6.52, 23.258], [6.588, 10.099, 21.557], [8.989, 10.135, 19.168], [8.378, 10.176, 15.691], [6.357, 6.82, 19.43], [8.925, 5.99, 13.266], [5.396, 1.439, 21.321], [5.044, 8.442, 18.887], [4.072, 8.377, 22.678], [1.762, 3.15, 21.551], [9.778, 8.175, 19.171], [2.585, 8.404, 21.264], [1.473, 10.101, 21.633], [6.376, 10.12, 19.469], [4.124, 1.191, 22.931], [10.26, 1.332, 19.064], [3.538, 1.4, 17.633], [9.494, 8.17, 22.835], [0.242, 6.58, 23.139], [5.243, 8.47, 21.024], [2.662, 4.942, 21.323], [6.455, 1.6, 17.986], [5.649, 1.881, 23.938], [4.997, 5.199, 19.119], [6.746, 4.73, 18.086], [8.519, 3.1, 23.639], [6.798, 6.469, 21.74], [9.954, 4.973, 19.277], [7.908, 1.01, 22.209], [9.702, 3.866, 17.122], [4.191, 5.078, 22.832], [7.35, 6.572, 17.292], [0.199, 4.817, 21.18], [3.005, 9.759, 15.06], [3.772, 6.783, 19.33], [3.348, 3.155, 23.001], [1.497, 6.18, 16.112], [1.286, 4.851, 18.464], [8.862, 1.314, 17.484], [5.42, 6.907, 23.114], [2.602, 1.286, 21.409], [1.555, 6.605, 21.569], [7.82, 3.045, 17.666], [3.775, 10.088, 19.304], [5.88, 4.434, 23.618], [4.208, 3.25, 19.259], [2.304, 10.286, 17.811], [8.958, 6.609, 20.166], [2.214, 6.674, 18.017], [6.709, 2.948, 22.699], [7.388, 3.361, 15.781], [7.603, 10.302, 17.573], [3.697, 6.941, 14.988], [1.021, 1.462, 17.42], [9.73, 1.914, 14.85], [3.233, 8.465, 17.455], [5.799, 8.679, 14.381], [9.035, 3.127, 19.408], [0.432, 8.41, 17.228], [10.31, 7.073, 15.932], [3.346, 7.068, 9.432], [0.107, 3.359, 15.605], [7.079, 8.692, 13.022], [2.878, 4.183, 13.682], [5.704, 9.704, 17.036], [5.504, 7.247, 16.98], [10.344, 7.435, 14.174], [7.044, 5.249, 13.554], [3.255, 5.144, 15.309], [8.378, 6.582, 15.549], [4.845, 2.552, 13.794], [4.591, 8.573, 15.626], [6.383, 3.685, 14.269], [9.486, 6.363, 17.785]]}, "structure_after_r2SCAN": {"cell_angstrom": [10.5, 10.5, 29.0], "elements": "Si Si O O Si O Si O Si Si O O O O O O Si O O Si O O Si O O O O O Si O O O O Si O O Si Si O O Si O Si Si O O Si Si O O O O O O Si O O O O O O O Si O O Si O Si Si O O Si O O O O O O Hf O Hf O O O Hf O O O O O O O Hf O O Hf O O O Hf O Hf Hf Hf Hf O Hf O Hf Hf O Hf O O O O O Hf O O Hf Hf O O Hf Hf O O O O O O O O O Hf Hf O O O Hf O Hf Hf O Ta O O O O O O O Ta Li Ta Li O O O O O Ta O O Ta Ta O", "tags": "010100001110000111011110010011111110011000011100010101100011100111101110222111122111211111221222111121221221211221212112212121111211122211211112111111111111111111111111", "positions_angstrom": [[4.026, 0.804, 6.031], [7.332, 1.258, 12.264], [7.85, 9.579, 5.185], [7.611, 6.956, 9.588], [6.425, 9.243, 5.942], [7.815, 1.216, 8.399], [9.622, 6.257, 5.86], [5.628, 2.714, 8.678], [1.778, 10.645, 13.885], [2.525, 2.88, 10.508], [0.384, 5.929, 11.62], [0.784, 2.546, 5.34], [5.471, 4.987, 5.391], [0.204, 5.222, 5.16], [9.85, 6.064, 7.479], [4.937, 7.495, 8.938], [6.611, 1.637, 9.4], [2.007, 9.972, 9.54], [6.724, 6.075, 7.452], [6.191, 6.552, 8.913], [10.154, 4.464, 9.52], [3.496, 4.037, 9.966], [10.435, 4.406, 11.108], [9.876, 7.841, 5.513], [8.093, 5.905, 5.35], [2.047, 1.775, 13.976], [2.8, 4.302, 5.279], [1.184, 4.244, 7.353], [8.156, 8.123, 10.544], [5.653, 0.36, 9.726], [1.376, 6.362, 9.192], [2.186, 1.949, 9.252], [8.58, 0.337, 12.893], [4.788, 4.078, 8.956], [5.783, 5.116, 9.634], [3.598, 0.368, 7.564], [8.024, 10.09, 8.308], [0.693, 7.125, 10.528], [4.03, 9.484, 11.246], [4.524, 2.376, 5.875], [1.084, 0.961, 5.643], [5.212, 10.276, 5.558], [9.383, 9.387, 5.755], [9.253, 0.432, 14.382], [9.2, 4.222, 12.095], [3.334, 2.213, 11.756], [1.238, 4.073, 5.741], [2.177, 0.593, 8.353], [4.113, 4.438, 7.532], [6.028, 0.315, 12.29], [6.049, 7.687, 5.544], [1.999, 7.918, 11.056], [2.629, 0.649, 5.162], [8.259, 9.624, 9.818], [5.564, 9.877, 11.007], [6.734, 9.429, 7.545], [9.28, 9.691, 7.36], [1.032, 0.646, 7.231], [7.384, 1.984, 10.814], [1.178, 3.388, 11.265], [9.888, 7.929, 10.234], [10.432, 10.447, 5.062], [4.257, 4.004, 5.974], [6.529, 8.62, 11.153], [7.217, 2.423, 13.346], [2.458, 9.472, 11.022], [1.822, 10.201, 12.336], [0.467, 5.274, 8.373], [3.228, 2.717, 13.295], [8.366, 7.525, 12.116], [0.273, 10.32, 14.446], [6.55, 6.152, 5.858], [5.161, 10.127, 22.877], [7.627, 8.708, 21.535], [2.612, 10.25, 22.991], [1.907, 3.761, 15.821], [10.091, 4.96, 14.705], [-0.197, 1.441, 20.952], [2.331, 3.444, 17.818], [10.134, 10.278, 23.034], [9.463, 1.704, 22.681], [7.771, 8.516, 17.593], [-0.194, 8.758, 20.96], [4.965, 4.892, 15.234], [9.23, 5.041, 22.548], [0.989, 10.453, 19.11], [3.41, 5.265, 17.22], [1.089, 2.937, 19.343], [5.106, 5.242, 20.898], [0.792, 7.2, 19.337], [2.723, 6.908, 22.918], [7.651, 4.856, 21.364], [4.737, 1.501, 18.936], [0.226, 3.367, 22.827], [8.096, 6.734, 23.008], [6.383, 10.312, 21.308], [8.851, 10.253, 18.892], [8.244, 10.291, 15.522], [6.152, 7.026, 19.262], [8.81, 5.944, 13.106], [5.191, 1.652, 21.072], [4.864, 8.643, 18.667], [3.866, 8.59, 22.429], [1.556, 3.363, 21.302], [9.541, 8.264, 18.922], [2.379, 8.617, 21.015], [1.268, 10.314, 21.384], [6.233, 10.353, 19.234], [3.918, 1.404, 22.682], [10.085, 1.517, 18.794], [3.378, 1.674, 17.399], [9.288, 8.383, 22.586], [0.036, 6.793, 22.89], [5.024, 8.724, 20.781], [2.456, 5.155, 21.074], [6.253, 1.805, 17.672], [5.444, 2.094, 23.689], [4.807, 5.436, 18.896], [6.52, 4.903, 17.891], [8.314, 3.313, 23.39], [6.592, 6.682, 21.491], [9.789, 5.08, 19.058], [7.702, 1.224, 21.96], [9.67, 3.832, 17.067], [3.986, 5.291, 22.583], [7.138, 6.677, 16.95], [0.017, 5.003, 20.956], [2.869, 9.989, 14.947], [3.566, 7.021, 19.107], [3.142, 3.368, 22.752], [1.49, 6.34, 15.853], [1.121, 5.098, 18.206], [8.649, 1.481, 17.29], [5.214, 7.12, 22.865], [2.396, 1.499, 21.16], [1.349, 6.818, 21.32], [7.634, 3.233, 17.496], [3.631, 10.333, 19.034], [5.674, 4.646, 23.369], [4.025, 3.471, 19.078], [2.206, 10.55, 17.525], [8.783, 6.753, 19.986], [2.013, 6.929, 17.778], [6.503, 3.161, 22.45], [7.414, 3.768, 15.619], [7.442, 10.433, 17.354], [3.59, 7.144, 14.696], [0.835, 1.697, 17.082], [9.574, 2.017, 14.674], [3.05, 8.696, 17.224], [5.718, 8.84, 14.253], [8.764, 3.286, 19.259], [0.221, 8.272, 17.045], [10.151, 6.941, 15.677], [3.284, 7.071, 9.298], [0.046, 3.341, 15.532], [7.034, 8.683, 12.968], [2.836, 4.326, 13.52], [5.531, 9.871, 16.848], [5.275, 7.41, 16.814], [10.223, 7.524, 14.007], [6.902, 5.221, 13.212], [3.182, 5.349, 15.107], [8.151, 6.676, 15.231], [4.675, 2.611, 13.971], [4.442, 8.732, 15.431], [6.26, 3.8, 14.17], [9.145, 6.344, 17.554]]}, "run_times": ["melt and quench of 2 cells with the learned potential PET-MAD, 64 runs (168 atoms): 2,199 to 11,601 s each on 4 vCPUs (AMD EPYC, Intel Xeon).", "r²SCAN relaxation, 127 runs (168 atoms): 124 to 690 s each on 16 vCPUs (AMD EPYC, Intel Xeon).", "HSE06 single point, 4 runs (168 atoms): 436 to 1,161 s each on 16 vCPUs (AMD EPYC, Intel Xeon)."]}